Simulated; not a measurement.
{"formula": "LiEuO2", "space_group": "Pnma", "property": "refractive index and optical absorption", "method": {"name": "r²SCAN by independent particles, moved to HSE06's gap, without excitons, local fields, phonons or spin–orbit coupling", "program": "dft", "known_error": "We have no test on magnets, and in our tests on 54 other crystals with direct gaps over 1.2 eV, it missed the refractive index measured below the gap by 3% on average."}, "notes": ["Spin–orbit coupling, which is left out, splits a partly filled f shell, and may change the gap and this spectrum markedly.", "The onsets share the error of HSE06's gap. We have no test on trivalent europium, whose empty 4f level may set the gap, and in our tests on three chalcogenides of divalent europium, whose gaps start from 4f levels, HSE06 was 1 to 1.5 eV narrower than the measured gap.", "The remaining notes are on the crystal's structure and ground state.", "A real form can lie above another if it is made at high pressure or temperature. DFT can also misrank two forms, as r²SCAN puts rutile above anatase, and hcp Co above bcc.", "r²SCAN puts Eu's filled 4f levels too high, which narrows the gap of a compound of divalent Eu or closes it, and its volume can be 5% too small. It also binds trivalent Eu too weakly, by about 0.6 eV for each Eu atom beyond its usual error, in our test against measurement.", "Beside the open 4f shell of trivalent Ce, Eu or Yb, the gap in r²SCAN usually opens at the 4f levels, and was 4 to 8 times too narrow in our tests on five oxides.", "r²SCAN can choose the wrong magnetic order, or give one to a crystal that really has none."], "caution": "Some of these results are doubtful; see the notes after them.", "values": {"refractive_index_at_long_wavelengths": 1.93, "electronic_permittivity": 3.72, "refractive_index_at_589_nm": 2.0, "refractive_index_at_589_nm_by_polarisation": {"along a": 2.01, "along b": 2.07, "along c": 1.9}, "birefringence_at_long_wavelengths": 0.137, "birefringence_at_589_nm": 0.162, "abbe_number": 17, "onset_of_direct_absorption_at_1_per_μm_eV": 3.64, "onset_above_band_gap_eV": 0.35, "onset_of_direct_absorption_at_10_per_μm_eV": 3.77, "direct_absorption_at_589_nm_per_μm": 0, "efficiency_of_an_ideal_solar_cell_0.5_μm_thick_by_direct_absorption_percent": 0.8}, "structure": {"cell": {"a": 11.36, "b": 3.462, "c": 5.342}, "sites": [["Li", "4c", 0.0643, 0.25, 0.097], ["Eu", "4c", 0.3598, 0.25, 0.0466], ["O", "4c", 0.0289, 0.25, 0.7479], ["O", "4c", 0.1996, 0.25, 0.3045]], "relaxed_in": "r²SCAN", "starting_structure": "a calculated one from the Materials Project"}, "ground_state": {"method": "r²SCAN", "program": "dft", "energy_above_hull_meV_per_atom": 15, "magnetic_order": "ferromagnetic"}, "notes_on_the_results": {"notes": ["Every transition is moved up by 3.16 eV, which makes the least direct gap 3.48 eV, as in HSE06. The band gap in HSE06 is 3.28 eV, and without phonons nothing is absorbed between the two.", "The transition across r²SCAN's least direct gap, at Γ, is forbidden or nearly so: its Kane energy 2|p|²/m is under 0.01 eV. No transition at that point up to 3.0 eV higher has a mean Kane energy of 1 eV.", "The polarisations' onsets lie close together: their spread, from where one reaches 1 per μm to where all do, is 0.07 eV.", "Up to 10 eV, the mean ε₂, smoothed by 0.1 eV, has peaks of 5.2 at 4.0 eV and 1.4 at 6.4 eV.", "The shift exceeds the gap that it corrects, so the strength of the absorption near the edge is uncertain. Where that absorption is strong, the index is uncertain too, even at long wavelengths. In a magnet one shift for all transitions is crude, and those within an ion's own shell, which colour many such crystals, are missing. r²SCAN misplaces the f levels of Eu, so the transitions from or to them are unreliable.", "The remaining notes are on the crystal's structure and ground state.", "Another structure of this formula, one built by analogy in space group P2_1/c, lies 8 meV per atom below the crystal.", "Its Eu has a moment of about 6 μB, which marks it as trivalent, or nearly so. The real trivalent ion has no moment in its ground state, since its orbital moment, which is left out here, cancels its spin. r²SCAN also puts its one empty majority-spin 4f level at or just above the Fermi level, which closes any real gap or makes it far too narrow."]}, "run_times": {"this_property": ["HSE06 single point with band energies (16 atoms, 32 k-points, bands at 6 k-points, spin-polarised): 49 s on 16 vCPUs (AMD EPYC).", "r²SCAN single point with independent-particle optics, 2 runs (16 atoms, 192 k-points, spin-polarised): 72 s (1 k-point for the optics, 67 empty bands) and 8.1 min (95 empty bands, k·p interpolation between the k-points) on 16 vCPUs (AMD EPYC).", "Together these used 2.7 vCPU-hours."]}}